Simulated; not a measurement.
{"formula": "HfO2", "space_group": "Pbca", "property": "orbital make-up of the electronic states", "method": {"name": "r²SCAN, with Löwdin's projections of the states", "program": "our DFT code", "known_error": "In our tests on 61 crystals, our DFT code and VASP agreed within 0.05 eV on a centre and 1 point on a share nine times in ten, but another choice of orbitals often changes a share by 10 to 60% of itself, and typically moves a centre by 0.1 eV, or by 0.3 for an early metal's d and 0.7 for a metal's p."}, "notes": ["Our DFT code projects the states on free atoms' orbitals, made orthogonal by Löwdin's method, and our own script averages over energy, so counts and shares are approximate.", "A shell's centre is the mean energy of the middle 80% of its filled states, over all its element's atoms, and its marks are the means around their 10% and 90% points. Its count includes its share of the bonds, so a formally empty shell has one too.", "What a shell has below the lowest energy that is counted, as in the 2s bands of N, O and F, is left out, so its count can be short.", "Energies are from the valence-band top, and states are counted down to −12 eV. A shell may have gaps between its marks, so its centre is a mean and needn't be a level. Weight in a distant band can pull a mark far out, and the centre too.", "The shares of the highest filled and the lowest empty state are means over any states that are degenerate with them. Those within 0.3 eV can differ, since a flatter band nearby can outweigh that state.", "The rest of the states lies in shells that aren't named, such as most elements' outer s, or in no orbital, as between the atoms. Most metals' empty p shells aren't projected on, so their neighbours' counts and shares take in part of that weight.", "These states are calculated without spin–orbit coupling, which would split Hf 5d.", "The remaining notes are on the crystal's structure and ground state.", "A crystal with this formula and space group has been made, but this one began from another, predicted structure, and needn't have the same arrangement of atoms.", "The gap in r²SCAN is typically 20 to 30% too narrow, by our tests."], "values": {"filled_shells": {"Hf 5d": {"electrons_per_atom": 1.6, "centre_eV": -3.5, "lower_mark_eV": -4.9, "upper_mark_eV": -1.4}, "O 2p": {"electrons_per_atom": 4.9, "centre_eV": -2.49, "lower_mark_eV": -4.6, "upper_mark_eV": -0.8}}, "shares_within_0.3_eV_of_the_valence_band_top_percent": {"O 2p": 97, "Hf 5d": 2, "the rest": 2}, "shares_within_0.3_eV_of_the_conduction_band_bottom_percent": {"Hf 5d": 84, "O 2p": 12, "the rest": 4}, "shares_of_the_highest_filled_state_percent": {"O 2p": 99, "the rest": 1}, "shares_of_the_lowest_empty_state_percent": {"Hf 5d": 86, "O 2p": 10, "the rest": 4}}, "structure": {"cell": {"a": 5.162, "b": 5.293, "c": 10.143}, "sites": [["Hf", "8c", 0.041, 0.1575, 0.138], ["O", "8c", 0.1716, 0.6642, 0.5329], ["O", "8c", 0.2471, 0.5878, 0.7761]], "relaxed_in": "r²SCAN", "starting_structure": "a calculated one from the Materials Project"}, "ground_state": {"method": "r²SCAN", "program": "our DFT code", "energy_above_hull_meV_per_atom": 10, "magnetic_order": "none"}, "notes_on_the_results": {"notes": ["The remaining notes are on the crystal's structure and ground state.", "The crystal lies 10 meV per atom above another structure of this formula, a measured one (COD 1528988) in space group P2_1/c."]}, "run_times": {"this_property": ["Our DFT code, r²SCAN single point with density of states (24 atoms, 75 k-points, 726-point k-mesh for the density of states): 45 s on 16 vCPUs (AMD EPYC)."]}}